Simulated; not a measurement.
{"film": "amorphous In–Ga oxide (In:Ga = 3:1)", "defect": "one added H", "method": "Plane-wave PAW DFT in VASP 6.6.1, with the potentials In_d, Ga_d_GW, Zn, O and H, at 450 eV, in a periodic amorphous cell of about 72 metal atoms, made self-consistent at the one k-point (¼, ¼, ¼). Each run begins with a rough one in PBEsol, which in a charged cell gives a BRMIX warning, as it starts from neutral atoms. Every run is a single point at a structure that r²SCAN relaxed in our DFT code, in a cell that a learned potential had quenched. A defect's structure is a minimum from a search about one site. It needn't be the lowest there, nor its charge the stable one. The cell has one defect for about 100 O, and a uniform background cancels any charge. Its O are matched to the perfect film's by the least movement, which also names any vacant site, and a distance from the defect is from the nearest of that site and its H. The O K edge is the absorption of X-rays by one O's 1s electron, in the dipole approximation, as the mean of three polarisations. The cell is made self-consistent, without spin, with a whole 1s electron or half of one taken from that O and from the cell, in the meta-GGA r²SCAN or LAK. With that density held, the empty levels are found at four special k-points. A line's energy is its level, plus the cost in total energy of the whole hole in the same functional, plus one constant for each method, which puts crystalline ZnO's highest peak at 537.6 eV, the median of seven published spectra, which span 1.1 eV. Lines are Gaussians, 1 eV wide at half height, and there are no vibrations or excitations of a second electron. Everything is for 528 to 548 eV. The edge is where the cross-section first reaches 0.25 Mb, the mean energy is weighted by it, and a peak is a maximum that stands out by 3% of the highest. An initial-state shift is the depth of r²SCAN's 1s level with no hole, less the mean in the perfect cell. For that, the levels of the half of the atoms that lie furthest from the defect are aligned with the perfect cell's. The O is the hydroxyl's, or at a vacancy the one within 4 Å whose level the vacancy changes most, up or down. It's compared with the O at the same site of the perfect film. A film's spectrum would be the mean over all its O. The initial-state shifts aren't corrected for the charged defect's periodic images or background. In, Ga and Zn count as bonded to O within 2.65, 2.35 and 2.5 Å, and to H within 2.45, 2.2 and 2.25, and H to O within 1.3.", "film's_making": "The film is modelled by 8 cubic, periodic and stoichiometric cells of 180 atoms, with no surface and no hydrogen of their own. A learned potential cooled each from a melt, at 10 K/ps from 1,900 to 700 K, at no pressure. r²SCAN relaxed the cells to zero pressure, though a cube keeps a shear stress of about 1 GPa, and aged them: it put a vacancy (neutral, and +2) or a proton at each O, or a hydride beside each metal atom, relaxed, undid that and relaxed again, and kept any form that was over 0.04 eV lower with no O–O or metal–metal bond. A wider search can still find lower ones. A sputtered or ALD film isn't made so, and its structure may differ.", "known_errors": "At three sites in r²SCAN with a whole hole, a 3×3×3 mesh in place of the four k-points changed the cross-section by 1% on average, and moved the edge and peaks by at most 0.1 eV, though a faint peak can come or go. No larger cell was tried, and no second code has repeated a spectrum.", "lab_check": "Six measured peaks of crystalline β-Ga₂O₃, In₂O₃ and Mg(OH)₂ were compared with our nearest ones. On the scale that we had fixed beforehand, from the highest peaks of ZnO and MgO, r²SCAN's with a whole hole were 1.0 eV off on average, or 30% of the peaks' spacing, which misses our bar of 15%. That matched different peaks of MgO, so after seeing the spectra we set the scale here on ZnO alone. On it the miss is 0.5 eV (15%) with a whole hole in either functional, which is no fresh test. Half a hole does as well on the oxides, but gives no separate first peak in the hydroxide. The heights weren't checked, and we found no measured spectrum of a film like these or of a defect.", "series": "O K edges: added H atoms in amorphous In–Ga oxide (In:Ga = 3:1)", "cell": {"name": "cell 4, site 170", "atoms_with_no_defect": "In54 Ga18 O108", "side_Å": 13.26, "film's_density_g/cm³": 6.51}, "charge": "+1", "hydrogen_is": "a hydroxyl", "atoms_within_4_Å_of_the_defect_or_described_below,_by_their_numbers_in_this_cell,_xyz_in_Å": "H 180: 0.00 0.00 0.00; O 170: -0.77 -0.26 -0.57; O 98: 1.60 -0.36 0.69; In 12: 0.50 -1.59 -1.80; In 23: -1.95 -1.42 0.85; O 128: -1.43 0.31 2.24; In 42: 2.38 1.49 -0.03; In 19: 0.71 -0.60 2.74; In 20: -2.37 1.15 -1.23; O 171: 0.03 -2.98 -0.39; O 77: 0.93 2.80 0.74; O 102: -0.46 -2.31 2.13; O 160: 1.12 0.04 -2.97; In 0: -0.76 2.39 2.06; O 76: -0.84 2.27 -2.23; O 93: -1.89 2.72 0.32; O 121: -3.56 -0.14 0.01; In 49: 3.13 -1.73 0.04; O 91: 1.17 1.40 3.13; In 38: -0.32 3.75 -0.80; O 151: 2.46 -2.35 -1.81; O 114: -2.78 -0.49 -2.66; O 81: 3.75 0.24 -1.15", "about_this_form": ["A wider search in r²SCAN has since found a lower form at this site and charge."], "O": "atom 170", "is": "a hydroxyl's O", "neighbours_(and_how_many_O_each_metal_has)": "In at 2.18 Å (6 O), In at 2.21 Å (5 O), In at 2.24 Å (6 O); H at 0.988 Å", "from_the_defect_Å": 0.99, "in_the_perfect_film": "In at 2.06 Å (5 O), In at 2.07 Å (6 O), In at 2.10 Å (6 O)", "moved_from_there_Å": 0.14, "initial-state_shift_in_r²SCAN_eV": 1.2, "of_which_the_change_from_the_perfect_film_eV": 1.76, "absorption_in_the_perfect_film": {"cross-section_in_Mb_at_every_0.5_eV_from_528_eV": {"r²SCAN, whole hole": "0.00 0.00 0.00 0.01 0.02 0.06 0.14 0.29 0.48 0.69 0.96 1.01 0.81 0.59 0.44 0.41 0.51 0.62 0.63 0.65 0.78 0.92 0.85 0.69 0.64 0.64 0.58 0.48 0.43 0.38 0.34 0.31 0.28 0.26 0.26 0.25 0.26 0.29 0.30 0.29 0.27", "r²SCAN, half a hole": "0.00 0.00 0.01 0.02 0.06 0.11 0.21 0.32 0.42 0.64 0.96 1.10 0.94 0.68 0.51 0.52 0.61 0.63 0.64 0.73 0.91 1.00 0.95 0.89 0.90 0.88 0.76 0.66 0.58 0.49 0.44 0.38 0.33 0.31 0.30 0.30 0.31 0.32 0.32 0.30 0.31", "LAK, whole hole": "0.00 0.00 0.00 0.01 0.02 0.06 0.14 0.29 0.46 0.66 0.92 0.99 0.81 0.60 0.46 0.42 0.50 0.60 0.61 0.63 0.76 0.89 0.82 0.66 0.60 0.61 0.56 0.46 0.42 0.38 0.33 0.31 0.29 0.26 0.26 0.26 0.27 0.29 0.29 0.28 0.27"}, "peaks_in_eV_(and_Mb)": {"r²SCAN, whole hole": "533.3 (1.03), 538.6 (0.92)", "r²SCAN, half a hole": "533.4 (1.10), 538.5 (1.00)", "LAK, whole hole": "533.3 (1.00), 538.6 (0.90)"}, "edge_eV": {"r²SCAN, whole hole": 531.38, "r²SCAN, half a hole": 531.17, "LAK, whole hole": 531.38}, "mean_energy_eV": {"r²SCAN, whole hole": 538.22, "r²SCAN, half a hole": 538.39, "LAK, whole hole": 538.22}}, "absorption_with_the_defect": {"cross-section_in_Mb_at_every_0.5_eV_from_528_eV": {"r²SCAN, whole hole": "0.00 0.00 0.00 0.00 0.00 0.00 0.00 0.00 0.01 0.03 0.10 0.25 0.47 0.71 0.96 1.10 1.03 0.94 0.84 0.64 0.61 0.84 1.04 1.13 1.09 0.97 0.87 0.77 0.67 0.59 0.53 0.42 0.35 0.33 0.31 0.29 0.28 0.27 0.27 0.27 0.28", "r²SCAN, half a hole": "0.00 0.00 0.00 0.00 0.00 0.00 0.00 0.01 0.02 0.06 0.14 0.26 0.38 0.57 0.88 1.04 0.88 0.70 0.66 0.62 0.68 0.75 0.81 1.00 1.22 1.28 1.23 1.20 1.14 1.01 0.78 0.56 0.50 0.46 0.41 0.38 0.35 0.34 0.32 0.32 0.36", "LAK, whole hole": "0.00 0.00 0.00 0.00 0.00 0.00 0.00 0.00 0.01 0.02 0.08 0.21 0.42 0.64 0.90 1.12 1.14 1.03 0.88 0.66 0.57 0.76 1.00 1.09 1.04 0.93 0.85 0.76 0.66 0.58 0.53 0.45 0.35 0.32 0.31 0.29 0.28 0.28 0.27 0.27 0.27"}, "peaks_in_eV_(and_Mb)": {"r²SCAN, whole hole": "535.5 (1.10), 539.6 (1.14)", "r²SCAN, half a hole": "535.4 (1.04), 540.4 (1.28)", "LAK, whole hole": "535.7 (1.15), 539.6 (1.09)"}, "edge_eV": {"r²SCAN, whole hole": 533.51, "r²SCAN, half a hole": 533.46, "LAK, whole hole": 533.61}, "mean_energy_eV": {"r²SCAN, whole hole": 539.39, "r²SCAN, half a hole": 540.01, "LAK, whole hole": 539.42}}, "change_from_the_perfect_film_eV": {"edge": {"r²SCAN, whole hole": 2.12, "r²SCAN, half a hole": 2.29, "LAK, whole hole": 2.23}, "mean energy": {"r²SCAN, whole hole": 1.17, "r²SCAN, half a hole": 1.62, "LAK, whole hole": 1.19}}, "run_times": ["r²SCAN ground state, with core levels and field gradients, in VASP, 2 runs (180 to 181 atoms): 552 to 565 s each on 16 vCPUs (AMD EPYC, Intel Xeon).", "r²SCAN single point with a core hole, and its absorption at that density, in VASP, 2 runs (180 to 181 atoms): 2,308 to 3,435 s each on 16 vCPUs (AMD EPYC, Intel Xeon).", "r²SCAN single point with half a core hole, and its absorption at that density, in VASP, 2 runs (180 to 181 atoms): 2,561 to 3,519 s each on 16 vCPUs (AMD EPYC, Intel Xeon).", "LAK single point with a core hole, and its absorption at that density, in VASP, 2 runs (180 to 181 atoms): 1,539 to 3,878 s each on 16 vCPUs (AMD EPYC).", "LAK ground state, with core levels and field gradients, in VASP, 2 runs (180 to 181 atoms): 852 to 952 s each on 16 vCPUs (AMD EPYC, Intel Xeon)."]}